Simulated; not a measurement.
{"formula": "ZnMoF6", "space_group": "P-31c", "property": "electric field gradients and quadrupole couplings", "method": {"name": "r²SCAN+U (U = 2.7 eV on Mo)", "program": "dft", "known_error": "In our tests on 74 crystals, none a known magnet or with a U, 83 quadrupole couplings lay typically 10% from the measured ones, but small ones can be far off, and in four salts with nearly degenerate d orbitals Fe's Mössbauer splittings were mostly 1.6 to 3 times too large."}, "notes": ["The gradients are for atoms at rest. Vzz is the tensor's principal value of largest size. A coupling is the size of eQVzz/h, for the isotope's tabulated quadrupole moment Q (Stone, IAEA, INDC(NDS)-0833, 2021).", "The gradients are those of the magnetic state, whose order, uneven filling of the orbitals or slight distortion can give a site a gradient or an asymmetry that the structure's symmetry forbids. Where it makes a site's atoms differ, the largest is given. An NQR line leaves out the hyperfine field of that order, which would split it.", "The remaining notes are on the crystal's structure and ground state.", "The gap in r²SCAN+U may be too narrow, but a U on Mo or W can also open a gap in a crystal that is really a metal.", "r²SCAN+U can choose the wrong magnetic order, or give one to a crystal that really has none."], "caution": "The crystal's structure or ground state is in some doubt; see the notes after the results.", "values": {"sites": {"Zn": {"Vzz_1e21_V_per_m2": -1.29, "asymmetry": 0.0, "Vzz_axis": "along c", "isotope": "67Zn", "quadrupole_coupling_size_MHz": 3.8, "highest_NQR_line_MHz": 1.14}, "Mo": {"Vzz_1e21_V_per_m2": 16.9, "asymmetry": 0.0, "isotope": "95Mo", "quadrupole_coupling_size_MHz": 9.02, "highest_NQR_line_MHz": 2.7}, "F": {"Vzz_1e21_V_per_m2": 10.7, "asymmetry": 0.18}}}, "structure": {"cell": {"a": 4.979, "c": 9.565}, "sites": [["Zn", "2c", "1/3", "2/3", 0.25], ["Mo", "2b", 0, 0, 0], ["F", "12i", 0.0235, 0.3269, 0.1237]], "relaxed_in": "r²SCAN+U (U = 2.7 eV on Mo)", "starting_structure": "a calculated one from the Alexandria database"}, "ground_state": {"method": "r²SCAN+U", "program": "dft", "energy_above_hull_meV_per_atom": 6, "magnetic_order": "antiferromagnetic", "kind_of_order_is_decided_in_this_method": false}, "notes_on_the_results": {"notes": ["The remaining notes are on the crystal's structure and ground state.", "The crystal lies 6 meV per atom above another structure of this formula, one from the Materials Project in space group R-3.", "The magnetic order is undecided, since the lowest states are too close to rank with confidence.", "The gap depends on the order: in r²SCAN+U and on the same k-points, another state, with a net moment of 2.0 μB per formula unit, has a gap that is 0.06 eV narrower.", "The electrons with a U may settle in several states, and this is the lowest that a search found in this cell."]}, "run_times": {"this_property": ["r²SCAN+U single point with electric field gradients (32 atoms, 128 k-points, spin-polarised): 24 s on 16 vCPUs (AMD EPYC)."]}}